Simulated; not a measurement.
{"title": "On CoCl₂(10-14), one Co atom takes 2 OCH₃ in exchange for the surface's halide", "sort": "ligand exchange", "process": "A model of a step in thermal atomic layer etching. Materials and reagents are varied systematically, so this pair needn't be a known or workable etch.", "surface": "CoCl₂(10-14). The reacting atom is one of the top Co atoms, chosen for its low coordination. It starts with 5 Cl as neighbours, of which no Cl is terminal.", "notation": "Each energy is that of its equation's right side less the left, so it's negative where energy is released. What isn't in square brackets is a gas.", "series": [{"series": "On chlorides, heavier halides and chlorinated surfaces, a metal atom takes 2 OCH₃ in exchange for the surface's halide", "what_changes": "the surface", "here": "CoCl₂(10-14)"}, {"series": "On the (10-14) face of a dichloride of the CdCl₂ type, a metal atom takes 2 OCH₃ in exchange for the surface's halide", "what_changes": "the compound", "here": "CoCl₂"}, {"series": "On CoCl₂(10-14), one Co atom takes 2 of an anionic ligand in exchange for the surface's halide", "what_changes": "the ligand", "here": "OCH₃"}, {"series": "On CoCl₂(10-14), one Co atom takes one OCH₃ after another", "what_changes": "their number", "here": 2}, {"series": "On chlorides, heavier halides and chlorinated surfaces, a metal atom takes as many OCH₃ as its valence", "what_changes": "the surface", "here": "CoCl₂(10-14)"}], "method": {"slab": "The slab was cut from the crystal, at r²SCAN+rVV10's lattice, as a stoichiometric and nonpolar one whose ending the learned potential PET-MAD chose. Both its sides were relaxed in r²SCAN+rVV10 before its lowest atoms were held. Its ions start in high spin, all parallel. The searches for lower electronic states keep that order, and no Hubbard U is used. For this record DFT relaxed all but the 18 held atoms of the slab's 72 (Co₂₄Cl₄₈), in a periodic cell of 12.70 by 12.70 Å at 67° (1.49 nm²) that is 27.5 Å high.", "dft": "Plane-wave PAW DFT in our DFT code, with a cutoff of 570 eV (around which the plane waves fade out), the Γ point alone, Gaussian smearing of 0.02 eV and a dipole correction. Each gas is one molecule in a box, at the same cutoff. Structures were converged on r²SCAN+rVV10's own forces, to 0.03 eV/Å unless a doubt says otherwise, by our optimiser, in which a learned potential only chooses the next point. Each energy is then a single point with a search for lower electronic states, magnetic ones included. The values in HSE06-D3(BJ), rev-vdW-DF2, RPBE and ωB97M-V are such single points on r²SCAN+rVV10's structures, and not those methods' own minima or saddles. RPBE has no dispersion term, so can put a state that dispersion binds, as it does a large adsorbed molecule, far too high.", "search": "Each changed surface was searched with the potential PET-MAD-S 1.6, learned from r²SCAN without spin, with D3(BJ) added, in 144 to 480 relaxations from random starts, short hot dynamics, ligands placed anew and hops of anions. That potential was shown Mg in place of Co, and Zn for the reacting atom. The lowest forms were then annealed and ranked again by a second learned potential, for further starts. Only forms in which every ligand is whole and bonded to the reacting atom, and no other metal atom has moved by over 1.6 Å, were counted. Those counts include a deeper search, from new starts and with more moves of anions, for the surface with 2 OCH₃ on its Co atom and 2 Cl fewer and the surface without its Co atom and 2 Cl. The vacancy was also searched without the limit on moves, which gained 0.1 eV at most. Molecules' shapes and spins were searched with the learned potential OrbMol-v2. DFT relaxed the lowest one or few of each, and its own lowest is given. A lower form may exist.", "crystal": "The bulk crystal is CoCl₂ in the space group R-3m, relaxed in r²SCAN+rVV10, with a 7×7×7 mesh of k-points. It starts as a ferromagnet, and its largest moment in μB ends at 2.7 in HSE06-D3(BJ), 2.5 in RPBE, 2.5 in rev-vdW-DF2, 2.6 in r²SCAN+rVV10 and 2.7 in ωB97M-V."}, "known_errors": ["This sort missed our check against the temperatures at which chlorosilanes and TiCl₄ begin to etch fluoride powders, which tests only an order. Over 17 cases, the energy of an atom's whole removal from one flat face in r²SCAN+rVV10 put 28 of 38 like pairs (74%) in the measured order, where the mark was 75% and chance gives 50%. Those cases rest on seven slabs, and no other ligand or sort of surface was tested.", "A search with twice the effort and another seed led DFT to a form of one of the changed surfaces over 0.1 eV lower in 11 of 46 repeated cases (by up to 1.33 eV). Those repeats were made without any deeper search. On halides, slabs with 1.5 to 2.1 times the atoms changed 12 cases' energies by 0.076 eV on average (2.1% of their mean size), and by at most 0.22. VASP, on the same structures and where it found the same total moments, changed 26 cases' energies by 0.035 eV on average (1.3% of their mean size), and by at most 0.18. A finer k-mesh changed 24 cases' energies by 0.007 eV on average (0.2% of their mean size), and by at most 0.08.", "With two or more ligands on the atom, one search alone can miss a far lower form. ", "Molecules and crystals passed our check of the changes between like cases, against measured or tabulated enthalpies, which include the vibrations that these energies lack. r²SCAN+rVV10's mean errors, with their shares of the enthalpies' mean size, were 0.17 eV (5%) for 19 sublimations of halides, 0.10 eV (9%) for 13 gaseous dimers and adducts, 0.31 eV (33%) for 9 gas reactions that each exchange two to four F for Cl (half of it from InF₃ alone) and 0.33 eV (35%) for 4 reactions that form gaseous acetylacetonates. In the first two groups its values mostly lie above the enthalpies. On r²SCAN+rVV10's structures the four shares were 4, 8, 50 and 52% in HSE06-D3(BJ); 11, 10, 39 and 46% in rev-vdW-DF2; 43, 42, 41 and 53% in RPBE; 4, 5, 35 and 24% in ωB97M-V.", "Energies are electronic ones, extrapolated to no smearing, with no zero-point, thermal or entropy terms and no spin–orbit coupling. They hold for this slab and coverage, and the slab's size wasn't varied for this case.", "These are differences between minima. No barrier was calculated, nor any decomposition of the ligands, and each gas is the one written molecule, though some would condense or form larger ones."], "values": [{"quantity": "energy to take up the last ligand from its acid", "definition": "[the surface with 1 OCH₃ on its Co atom and 1 Cl fewer] + CH₃OH → [the surface with 2 OCH₃ on its Co atom and 2 Cl fewer] + HCl", "eV": {"r²SCAN+rVV10": 0.4, "HSE06-D3(BJ)": 0.52, "rev-vdW-DF2": 0.29, "RPBE": 0.47, "ωB97M-V": 0.42}, "agreement": "The 4 methods with dispersion agree on the sign, and span 0.23 eV, or 58% of r²SCAN+rVV10's value. RPBE, without dispersion, has the same sign as r²SCAN+rVV10."}, {"quantity": "energy for the atom to leave with its ligands", "definition": "[the surface with 2 OCH₃ on its Co atom and 2 Cl fewer] → [the surface without its Co atom and 2 Cl] + Co(OCH₃)₂", "eV": {"r²SCAN+rVV10": 3.47, "HSE06-D3(BJ)": 3.64, "rev-vdW-DF2": 2.6, "RPBE": 1.14, "ωB97M-V": 3.96}, "agreement": "The 4 methods with dispersion agree on the sign, and span 1.36 eV, or 39% of r²SCAN+rVV10's value. RPBE, without dispersion, has the same sign as r²SCAN+rVV10."}, {"quantity": "energy for the atom to leave as its plain halide", "definition": "[the starting surface] → [the surface without its Co atom and 2 Cl] + CoCl₂", "eV": {"r²SCAN+rVV10": 2.85, "HSE06-D3(BJ)": 3.03, "rev-vdW-DF2": 2.12, "RPBE": 0.88, "ωB97M-V": 3.11}, "agreement": "The 4 methods with dispersion agree on the sign, and span 0.99 eV, or 35% of r²SCAN+rVV10's value. RPBE, without dispersion, has the same sign as r²SCAN+rVV10."}, {"quantity": "energy of the whole removal from this site", "definition": "[the starting surface] + 2 CH₃OH → [the surface without its Co atom and 2 Cl] + Co(OCH₃)₂ + 2 HCl", "eV": {"r²SCAN+rVV10": 4.29, "HSE06-D3(BJ)": 4.7, "rev-vdW-DF2": 3.33, "RPBE": 2.27, "ωB97M-V": 4.76}, "agreement": "The 4 methods with dispersion agree on the sign, and span 1.43 eV, or 33% of r²SCAN+rVV10's value. RPBE, without dispersion, has the same sign as r²SCAN+rVV10."}, {"quantity": "energy of the whole removal from the bulk crystal", "definition": "[one Co atom's share of the bulk crystal] + 2 CH₃OH → Co(OCH₃)₂ + 2 HCl", "eV": {"r²SCAN+rVV10": 3.74, "HSE06-D3(BJ)": 4.02, "rev-vdW-DF2": 3.1, "RPBE": 2.16, "ωB97M-V": 4.03}, "agreement": "The 4 methods with dispersion agree on the sign, and span 0.93 eV, or 25% of r²SCAN+rVV10's value. RPBE, without dispersion, has the same sign as r²SCAN+rVV10."}], "notes": ["HSE06-D3(BJ)'s values are less sure, since the program warned of the starting surface, the surface with 1 OCH₃ on its Co atom and 1 Cl fewer, the surface with 2 OCH₃ on its Co atom and 2 Cl fewer and the surface without its Co atom and 2 Cl (dispersion reference change).", "D3's coefficients for Co switch near these structures, by a step of about 0.05 eV for each such atom, so HSE06-D3(BJ)'s values, and any that build on them, are less sure.", "ωB97M-V's values are less sure, since the program warned of the surface with 1 OCH₃ on its Co atom and 1 Cl fewer (unconfirmed state)."], "states": {"about": "All of these are r²SCAN+rVV10's, unless a key names another method. An atom's number is its place in the cell, and a bonded neighbour is any atom within about 1.3 times the sum of the covalent radii. Atoms' moments are Hirshfeld's. A slab's gap and edges are those of the whole thin slab at its k-points, surface states and underside included, so they aren't the material's own. Where a molecule has no bound empty level, its LUMO is a state of its box. The dipole is the whole cell's, and is positive where its positive end is on top. Numbers differ from state to state. Positions are those of the reacting atom, its ligands and their bonded neighbours, or of the atoms around a vacancy, with the vacuum along +z.", "each": [{"state": "the starting surface", "formula": "Co₂₄Cl₄₈", "bonded_neighbours_Å": {"Co15": "Cl63 2.32, Cl62 2.32, Cl44 2.35, Cl60 2.49, Cl45 2.49"}, "bonds_that_tie_it_to_the_surface_Å": {"Co15": [2.32, 2.32, 2.35, 2.49, 2.49]}, "bader_charges_e": {"Co15": 1.21}, "moments_muB": {"cell": 72.0, "Co15": 2.64, "sizes on the other Co": "2.62 to 2.64"}, "gap_eV": {"r²SCAN+rVV10": 1.56, "HSE06-D3(BJ)": 3.9}, "band_edges_from_the_vacuum_eV": {"r²SCAN+rVV10": {"highest_filled": -6.66, "lowest_empty": -5.1}, "HSE06-D3(BJ)": {"highest_filled": -7.62, "lowest_empty": -3.72}}, "dipole_e_Å": 0.01, "positions_Å": "Co15 14.56 9.95 13.64; Cl44 14.70 9.74 11.30; Cl45 14.06 7.51 13.74; Cl60 17.00 9.46 13.74; Cl62 15.25 12.11 14.14; Cl63 12.31 10.15 14.15"}, {"state": "the surface with 1 OCH₃ on its Co atom and 1 Cl fewer", "formula": "Co₂₄CH₃OCl₄₇", "other_starts_relaxed_by_dft_lie_higher_by_eV": [0.0, 0.0, 0.06], "bonded_neighbours_Å": {"Co15": "O72 2.15, Cl61 2.31, Cl44 2.35, Cl62 2.36, Cl45 2.48"}, "bonds_that_tie_it_to_the_surface_Å": {"Co15": [2.31, 2.35, 2.36, 2.48]}, "ligands'_bonds_to_metal_atoms_Å": ["OCH₃: O72–Co10 2.15, O72–Co15 2.15, O72–Co24 2.05"], "rise_from_its_starting_place_Å": -0.07, "bader_charges_e": {"Co15": 1.24, "O72": -1.19, "sum over the ligands": -0.64}, "moments_muB": {"cell": 72.0, "Co15": 2.65, "O72": 0.16, "sizes on the other Co": "2.62 to 2.65"}, "gap_eV": {"r²SCAN+rVV10": 1.49, "HSE06-D3(BJ)": 3.86}, "dipole_e_Å": 0.11}, {"state": "the surface with 2 OCH₃ on its Co atom and 2 Cl fewer", "formula": "Co₂₄C₂H₆O₂Cl₄₆", "other_starts_relaxed_by_dft_lie_higher_by_eV": [0.0, 0.0, 0.1], "bonded_neighbours_Å": {"Co15": "O76 1.94, O71 2.19, Cl43 2.35, Cl61 2.37, Cl44 2.49"}, "bonds_that_tie_it_to_the_surface_Å": {"Co15": [2.35, 2.37, 2.49]}, "ligands'_bonds_to_metal_atoms_Å": ["OCH₃: O71–Co10 2.17, O71–Co15 2.19, O71–Co24 1.97", "OCH₃: O76–Co10 1.94, O76–Co15 1.94"], "rise_from_its_starting_place_Å": -0.08, "bader_charges_e": {"Co15": 1.27, "O71": -1.19, "O76": -1.17, "sum over the ligands": -1.22}, "moments_muB": {"cell": 72.0, "Co15": 2.65, "O71": 0.19, "O76": 0.19, "sizes on the other Co": "2.61 to 2.65"}, "gap_eV": {"r²SCAN+rVV10": 1.27, "HSE06-D3(BJ)": 3.68}, "band_edges_from_the_vacuum_eV": {"r²SCAN+rVV10": {"highest_filled": -6.03, "lowest_empty": -4.76}, "HSE06-D3(BJ)": {"highest_filled": -7.09, "lowest_empty": -3.41}}, "dipole_e_Å": 0.32, "positions_Å": "Co10 17.39 11.74 13.56; Co15 14.73 9.97 13.56; Co24 17.07 9.35 11.34; Cl43 14.68 9.78 11.21; Cl44 14.18 7.55 13.74; Cl61 12.44 10.18 14.14; O71 16.87 9.66 13.27; C72 17.46 8.77 14.23; H73 18.54 8.75 14.11; H74 17.06 7.76 14.11; H75 17.22 9.13 15.24; O76 15.56 11.61 14.17; C77 14.99 12.46 15.17; H78 15.23 12.09 16.17; H79 13.91 12.50 15.05; H80 15.39 13.47 15.06"}, {"state": "CH₃OH", "formula": "CH₄O", "bonded_neighbours_Å": {"H1": "O2 0.96"}, "bader_charges_e": {"H1": 0.56, "O2": -1.11}}, {"state": "HCl", "formula": "HCl", "bonded_neighbours_Å": {"H1": "Cl2 1.28"}, "bader_charges_e": {"H1": 0.29, "Cl2": -0.29}}, {"state": "the surface without its Co atom and 2 Cl", "formula": "Co₂₃Cl₄₆", "other_starts_relaxed_by_dft_lie_higher_by_eV": [0.93], "bonded_neighbours_Å": {"Cl43": "Co7 2.34, Co23 2.34", "Cl59": "Co10 2.22, Co23 2.44", "Cl60": "Co16 2.22, Co7 2.44", "Co23": "Cl43 2.34, Cl53 2.43, Cl59 2.44, Cl56 2.50, Cl50 2.50, Cl48 2.52", "Co7": "Cl43 2.34, Cl53 2.43, Cl60 2.44, Cl45 2.50, Cl32 2.51, Cl30 2.52", "Co10": "Cl59 2.22, Cl58 2.27, Cl57 2.29, Cl56 2.29", "Co16": "Cl60 2.22, Cl61 2.27, Cl47 2.29, Cl45 2.29"}, "moments_muB": {"cell": 69.0, "sizes on the other Co": "2.60 to 2.64"}, "gap_eV": {"r²SCAN+rVV10": 1.39, "HSE06-D3(BJ)": 3.7}, "dipole_e_Å": 0.09, "positions_Å": "Co7 14.15 7.48 11.44; Co10 18.08 11.65 13.58; Co16 11.62 7.37 13.58; Co23 16.99 9.37 11.44; Cl43 14.69 9.75 11.33; Cl59 17.01 9.72 13.85; Cl60 13.81 7.60 13.85"}, {"state": "Co(OCH₃)₂", "formula": "CoC₂H₆O₂", "other_starts_relaxed_by_dft_lie_higher_by_eV": [0.0, 0.01], "bonded_neighbours_Å": {"Co1": "O2 1.71, O7 1.71"}, "bader_charges_e": {"Co1": 1.12, "O2": -1.18, "O7": -1.18}, "moments_muB": {"molecule": 3.0, "Co1": 2.45, "O2": 0.23, "O7": 0.23}, "homo_lumo_gap_eV": {"r²SCAN+rVV10": 1.82, "HSE06-D3(BJ)": 4.28}, "positions_Å": "Co1 8.47 8.00 9.98; O2 7.95 7.80 8.37; C3 7.47 7.07 7.29; H4 6.46 7.40 7.03; H5 8.11 7.22 6.41; H6 7.44 6.00 7.51; O7 9.00 8.19 11.60; C8 9.50 8.92 12.67; H9 8.91 8.72 13.57; H10 10.54 8.64 12.87; H11 9.46 10.00 12.47"}, {"state": "CoCl₂", "formula": "CoCl₂", "bonded_neighbours_Å": {"Co1": "Cl2 2.06, Cl3 2.06"}, "bader_charges_e": {"Co1": 1.06, "Cl3": -0.53}, "moments_muB": {"molecule": 3.0, "Co1": 2.58, "Cl2": 0.21, "Cl3": 0.21}}]}, "run_times": ["r²SCAN+rVV10 relaxation in our DFT code, with the learned potential PET-MAD choosing the steps, 13 runs (69 to 80 atoms): 333 to 3,869 s each on 16 vCPUs (AMD EPYC, Intel Xeon).", "r²SCAN+rVV10 single point in our DFT code, with a search for lower electronic states, 13 runs (69 to 80 atoms): 234 to 1,774 s each on 16 vCPUs (AMD EPYC, Intel Xeon, Intel Xeon 6975P-C).", "search for low forms with the learned potential PET-MAD and D3(BJ), 7 runs (69 to 80 atoms): 642 to 1,533 s each on 16 vCPUs (AMD EPYC).", "search for low forms with the learned potential PET-MAD and D3(BJ) (72 atoms): 906 s on 32 vCPUs (Intel Xeon).", "rev-vdW-DF2 single point in our DFT code, with a search for lower electronic states, 5 runs (69 to 80 atoms): 100 to 602 s each on 16 vCPUs (AMD EPYC, AMD EPYC 9755, Intel Xeon).", "RPBE single point in our DFT code, with a search for lower electronic states, 5 runs (69 to 80 atoms): 73 to 460 s each on 16 vCPUs (AMD EPYC, Intel Xeon 6975P-C).", "HSE06-D3(BJ) single point in our DFT code, with a search for lower electronic states, 4 runs (69 to 80 atoms): 38 to 121 s each on one H100.", "ωB97M-V single point in our DFT code, with a search for lower electronic states, 3 runs (69 to 72 atoms): 124 to 126 s each on one H200.", "anneals by molecular dynamics, and relaxations with a learned potential, and not DFT, 4 runs (69 to 80 atoms): 66 to 151 s each on one shared H100.", "ωB97M-V single point in our DFT code, with a search for lower electronic states, 2 runs (76 to 80 atoms): 145 to 367 s each on one H100.", "search for a molecule's low forms with the learned potential OrbMol-v2, 4 runs (2 to 11 atoms): 9 to 39 s each on 8 vCPUs (AMD EPYC, Intel Xeon).", "r²SCAN+rVV10 relaxation of a molecule in our DFT code, with the learned potential OrbMol-v2 choosing the steps, 6 runs (2 to 11 atoms): 13 to 1,772 s each on 16 vCPUs (AMD EPYC, Intel Xeon).", "r²SCAN+rVV10 single point of a molecule in our DFT code, with a search for lower electronic states, 3 runs (2 to 6 atoms): 37 to 79 s each on 8 vCPUs (AMD EPYC).", "rev-vdW-DF2 single point of a molecule in our DFT code, with a search for lower electronic states, 3 runs (2 to 6 atoms): 20 to 40 s each on 8 vCPUs (AMD EPYC).", "RPBE single point of a molecule in our DFT code, with a search for lower electronic states, 3 runs (2 to 6 atoms): 9 to 25 s each on 8 vCPUs (AMD EPYC).", "HSE06-D3(BJ) single point of a molecule in our DFT code, with a search for lower electronic states, 2 runs (2 to 6 atoms): 17 to 24 s each on 8 vCPUs (AMD EPYC).", "ωB97M-V single point of a molecule in our DFT code, with a search for lower electronic states, 2 runs (2 to 6 atoms): 60 to 80 s each on 8 vCPUs (AMD EPYC).", "r²SCAN+rVV10 single point of a molecule in our DFT code, with a search for lower electronic states, 3 runs (11 atoms): 181 to 553 s each on 16 vCPUs (Intel Xeon).", "rev-vdW-DF2 single point of a molecule in our DFT code, with a search for lower electronic states (11 atoms): 157 s on 16 vCPUs (Intel Xeon 6975P-C).", "RPBE single point of a molecule in our DFT code, with a search for lower electronic states (11 atoms): 155 s on 16 vCPUs (Intel Xeon).", "HSE06-D3(BJ) single point of a molecule in our DFT code, with a search for lower electronic states (11 atoms): 13 s on one H100.", "ωB97M-V single point of a molecule in our DFT code, with a search for lower electronic states (11 atoms): 181 s on one H100.", "HSE06-D3(BJ) single point of a molecule in our DFT code, with a search for lower electronic states (3 atoms): 17 s on one H200.", "ωB97M-V single point of a molecule in our DFT code, with a search for lower electronic states (3 atoms): 27 s on one H200.", "HSE06-D3(BJ) single point in our DFT code, with a search for lower electronic states (69 atoms): 52 s on one H200.", "r²SCAN+rVV10 single point of the bulk crystal in our DFT code, with a search for lower electronic states (3 atoms): 8 s on 16 vCPUs (AMD EPYC).", "rev-vdW-DF2 single point of the bulk crystal in our DFT code, with a search for lower electronic states (3 atoms): 6 s on 16 vCPUs (AMD EPYC).", "RPBE single point of the bulk crystal in our DFT code, with a search for lower electronic states (3 atoms): 6 s on 16 vCPUs (AMD EPYC).", "HSE06-D3(BJ) single point of the bulk crystal in our DFT code, with a search for lower electronic states (3 atoms): 100 s on 16 vCPUs (AMD EPYC).", "ωB97M-V single point of the bulk crystal in our DFT code, with a search for lower electronic states (3 atoms): 30 s on one H200."]}